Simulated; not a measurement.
{"property": "migration barrier, by several methods", "host": "BAs", "host_structure": "zinc-blende", "defect": "interstitial Si", "charge": 2, "unpaired_electrons": 0, "definition": "The highest point of the lowest path that was found on which the guest can travel without end in at least one direction, counted from the defect's lowest form (a form is a relaxed local minimum), at a fixed charge and spin. As for diffusion in equilibrium, the path needn't pass through that form, though a guest that starts there has to get out of it first. The guest may take a host atom's site while that atom stays beside it (within 3.3 Å for the lowest form, unless the path has a lower one, and about 4.7 Å on the way, or 0.3 Å more in the larger cell). It leaves out the energy to form the defect, and any trapping at others. That path is r²SCAN's, for travel in all three dimensions. A rough first look in r²SCAN tried the charges +4, +2 and 0. This one was taken as the lowest of those over part of the gap. It needn't be the stable one at a given Fermi level.", "in_every_method": "The structures are r²SCAN's, in fixed supercells on the host's r²SCAN lattice, and the other methods' values are at those. A method shares the doubts of those that it builds on. There is no zero-point, thermal or spin–orbit term, and the two functionals have no added dispersion term. The values are for supercells with no spin polarisation, and a state with opposite moments on two parts of the defect can be lower. A charged cell has a uniform background, and no correction, which would nearly cancel in a barrier.", "check_against_measurements": "Only the two functionals were set against measurements of anything like this defect. The search can miss a lower form or path, which no later method would mend, and a measured barrier can include trapping or be along a harder direction.", "methods": [{"method": "r²SCAN", "program": "dft", "how": "Plane-wave PAW DFT, on the host's r²SCAN lattice, with the supercell fixed and all atoms free. Forms were relaxed from many starts and joined by climbing-image elastic bands, in r²SCAN at 420 eV, in 64 sites with 2×2×2 k-points. The search then went on from its low forms and hops in 216 sites with one mean-value k-point. In all it took 96 relaxations and 73 bands in r²SCAN. r²SCAN's barrier is from single points on the deciding structures, at 520 eV with 2×2×2 k-points. Those runs were made earlier, and aren't among the times below.", "known_error": "It missed 10 loosely measured barriers of interstitials, most in nitrides, by 0.43 eV on average (at worst 1.15 too low).", "doubts": ["Some of these results are doubtful; see the notes after them."], "barrier_eV": 1.64, "notes_on_the_results": {"doubts": ["In r²SCAN a form with the displaced host atom further from the guest, or the host further rearranged, lies up to 0.8 eV below the lowest compact form. It isn't the zero here, so the barrier may be too low by that much, or the defect may break up before it travels."]}}, {"method": "HSE06", "program": "dft", "how": "r²SCAN's value, plus the change from r²SCAN to HSE06 in self-consistent single points, in 64 sites at 520 eV with 2×2×2 k-points.", "known_error": "With its own structures it did about as well as r²SCAN on those.", "barrier_eV": 1.57}, {"method": "RPA+ on r²SCAN's orbitals", "program": "dft", "how": "r²SCAN's value, plus the change from r²SCAN to exact exchange with random-phase correlation and a local short-range correction, evaluated once on r²SCAN's orbitals. That is for the whole cell of 64 sites at 500 eV, without the cores' correlation, at the one k-point (½, ½, 0).", "known_error": "It wasn't checked on this sort of defect, and was no nearer than r²SCAN to other guests' measured barriers. Another k-point moved its change by up to 0.24 eV in a test with a small gap, and by 0.03 or less in four others.", "barrier_eV": 1.49, "each_run_with_its_scf": ["12.0 minutes on 32 vCPUs, with 18 GiB", "15.6 minutes on 32 vCPUs, with 18 GiB"]}, {"method": "RPA+ on HSE06's orbitals", "program": "dft", "how": "HSE06's value, plus the change from HSE06 to exact exchange with random-phase correlation and a local short-range correction, evaluated once on HSE06's orbitals. That is for the whole cell of 64 sites at 500 eV, without the cores' correlation, at the one k-point (½, ½, 0).", "known_error": "It wasn't checked on this sort of defect, and was no nearer than r²SCAN to other guests' measured barriers. Other k-points moved its change by up to 0.05 eV in five hops in Si and Ge.", "barrier_eV": 1.5, "each_run_with_its_scf": ["22.8 minutes on 32 vCPUs, with 21 GiB", "15.5 minutes on 32 vCPUs, with 21 GiB"]}, {"method": "CCSD(T) embedded in RPA+", "program": "dft", "how": "The value in RPA+ on HSE06's orbitals, plus the change when coupled cluster with singles, doubles and perturbative triples replaces it for 92 electrons on and around 1 Si, 3 B and 5 As, in the same cell and at the same k-point. It keeps about 8 to 11 virtual natural orbitals for each occupied one, with an MP2 correction for more. The rest of the crystal stays in RPA+.", "known_error": "It wasn't checked on this sort of defect, and was no nearer than r²SCAN to other guests' measured barriers. A larger region or more virtual orbitals moved it by up to 0.03 eV in five simple closed-shell hops.", "doubts": ["Some of these results are doubtful; see the notes after them."], "barrier_eV": 1.55, "each_run_with_its_scf_and_rpa": ["63.2 minutes on 60 vCPUs, with 63 GiB", "140.9 minutes on 60 vCPUs, with 63 GiB"], "notes_on_the_results": {"doubts": ["The region's orbitals weren't clearly set apart from the rest in both structures, so the two regions may not be alike.", "The program warned of embedding_orbital_count_uncertain, as given below."]}}], "warnings_in_those_runs": {"correlation_precision": "With these settings, the correlated method runs partly below double precision.", "embedding_orbital_count_uncertain": "The ccsd_t region doesn't have a well-defined number of occupied orbitals, so its energy can jump between runs."}, "structures": {"about": "r²SCAN's places in the smaller cell, in Å, of the atoms near the change, at the minimum and then at the saddle, where like atoms are paired by nearness. The saddle needn't lie beside the minimum, so the arrows needn't show a single hop, and an atom's periodic image may be nearer to the guest than the place that is shown. A star marks CCSD(T)'s region.", "unit_cell_ang": [[4.784, 0.0, 0.0], [0.0, 4.784, 0.0], [0.0, 0.0, 4.784]], "supercell_ang": [[0.0, 0.0, 9.568], [9.568, 0.0, 0.0], [0.0, 9.568, 0.0]], "atoms": ["Si* 0.00 0.00 0.00 → -0.28 -0.89 -0.50", "B* -1.04 1.56 1.04 → 0.16 0.79 -0.06", "B* -2.27 2.21 -0.11 → -2.37 2.36 -0.06", "B* 0.11 2.21 2.27 → 0.10 2.33 2.35", "As* 1.55 1.15 1.20 → 1.45 1.29 1.23", "As* -1.20 1.15 -1.55 → -1.17 1.37 -1.39", "As* -1.08 3.66 1.08 → -1.10 3.48 1.11", "As* 1.36 -1.38 -1.36 → 1.52 -1.59 -1.57", "As* -1.21 -1.48 1.21 → -1.35 -1.59 1.30", "B -2.34 -0.18 2.34 → -2.33 -0.11 2.32", "As -3.53 1.01 1.11 → -3.50 1.06 1.09", "As -1.11 1.01 3.53 → -1.08 1.06 3.48", "B 0.12 -2.54 -2.53 → 0.13 -2.66 -2.63", "B -2.31 -2.57 -0.12 → -2.41 -2.66 -0.10", "B -2.34 -0.17 -2.59 → -2.20 -0.21 -2.43", "B 2.58 2.30 -0.12 → 2.57 2.33 -0.12", "B 0.12 2.30 -2.58 → 0.16 2.36 -2.59", "As -1.08 -3.71 -1.33 → -1.10 -3.77 -1.32", "As 1.32 3.44 -1.32 → 1.33 3.48 -1.32"]}, "run_times": ["r²SCAN single point, in the DFT code, 2 runs (65 atoms): 15 to 17 s each on 16 vCPUs (AMD EPYC).", "HSE06 single point, in the DFT code, 2 runs (65 atoms): 80 to 89 s each on 16 vCPUs (AMD EPYC).", "RPA+ single point on r²SCAN's orbitals, in the DFT code, 2 runs (65 atoms): 724 to 940 s each on 32 vCPUs (AMD EPYC).", "RPA+ single point on HSE06's orbitals, in the DFT code, 2 runs (65 atoms): 934 to 1,371 s each on 32 vCPUs (AMD EPYC).", "CCSD(T) within RPA+ single point on HSE06's orbitals, in the DFT code, 2 runs (65 atoms): 3,796 to 8,455 s each on 60 vCPUs (AMD EPYC, Intel Xeon)."]}